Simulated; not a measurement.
{"property": "capture of carriers at a defect's level", "host": "α-Al₂O₃", "formula": "Al2O3", "space_group": "R-3c", "defect": "La on a site of Al next to an interstitial O", "symbol": "La_Al–O_i", "level": "(-1/-2)", "method": "Every value is calculated by DFT, and not measured, in our plane-wave PAW DFT code. Each is under its method's name: the screened hybrid HSE06; DD-r²SCAN, which is r²SCAN with a share of 1/ε∞ = 0.322 of unscreened exact exchange; the middle-range hybrid HISS; or plain r²SCAN, whose gap is too narrow. The cell has 190 sites, on r²SCAN's lattice, with one mean-value k-point and smooth cutoffs centred on 510 eV (HSE06 and HISS) and 540 eV (DD-r²SCAN and r²SCAN). Each charge's start came from a search of many sites, shapes and spins in r²SCAN and HSE06, on an earlier build. HSE06 relaxed those starts. To find two states that a downhill path joins, one charge's structure is then given the other charge and relaxed. Each method relaxed both states at those spins, and followed each along the line through the minima, with closed shells kept unpolarised. Lower electronic states were searched for at both minima's structures, and not at the other points. The points take a looser SCF tolerance than the default, which moved a test's energy by under 0.2 meV. Where the carrier leaves its orbital on the defect, the difference of the two curves is extended as a straight line. Levels have Kumagai and Oba's correction (Phys. Rev. B 89, 195205), and count from that method's own band edges. The ions beyond the cell are added, as a second vibration that a point charge displaces, to the relaxation energies, Huang–Rhys factors, light, barriers and cross-sections. Cross-sections follow Alkauskas, Yan and Van de Walle (Phys. Rev. B 90, 075202), on each method's anharmonic curves. All take HSE06's electron–phonon coupling with the bands within 26 meV of the edge, uncorrected for the cell's charge, and a point charge's Sommerfeld factor at HSE06's harmonic mean mass. That analysis is by our own code. There is no spin–orbit coupling, dispersion term, vibrational entropy or narrowing of the gap by vibrations.", "lab_check": {"result": "This kind missed most of the marks that were set before it was compared with measurements. Only its levels passed. The figures are HSE06's, mostly for Si, Ge and GaN, and no gate oxide or silicon nitride was checked.", "levels": "Passed in HSE06 and DD-r²SCAN, and missed in the other two. 55 of 57 were found, and missed by 0.13 eV on average (10% of the gap), and by up to 0.67. DD-r²SCAN's missed by 0.13, HISS's by 0.18 and r²SCAN's by 0.28. Differences within a host missed by 0.14 eV, which is 90% of their mean size, though those over 0.2 eV had the right sign in 93% of pairs. The only three in oxides (Ga₂O₃ and ZnO) were all about 0.4 eV too shallow (34 to 71% of their depth). HSE06's gaps of GaN and AlN are 8% too narrow, and the other hybrids' 5 to 16% too wide. Oxides' gaps may be further off.", "relaxation_energies": "Missed. 20 were too large by 0.17 eV on average (53% of the measured mean), as an offset and not a factor, and the other hybrids' were larger still. In GaN about 0.07 eV of that comes from how the measured ones are defined. Changes within a host were good to 28%, and those over 0.1 eV had the right sign in 96% of pairs. Ten phonon energies were 37% too low, largely as they leave out the ions beyond the cell.", "light": "Missed. All 16 energies were too low, by 0.45 eV on average (17%; DD-r²SCAN's missed by 12% and HISS's by 11%) and by up to 1.3 in ZnO, though changes over 0.2 eV within a host all had the right sign. Ten widths in GaN were within 11% on average, but their order was unreliable.", "cross_sections": "Missed badly. 30 of 44 got a value. The 16 that release under three times their relaxation energy were off by a median factor of 10, and by up to 10⁵. The other 14 were off by a median factor of about 6,000, and by up to 10¹⁰ or more, nearly all too low, as were all 7 at attractive centres.", "barriers": "Missed. The cross-sections' own had a value for only 11, which missed by 0.02 eV on average, or as much as their size. Of the 16 classical barriers on the curves, 8 were under 0.1 eV, and the rest were 0.12 to 2.3 eV. So a high barrier or a small cross-section here doesn't show that the real capture is slow."}, "known_error": "A random sample, of 69 levels of 25 defects, was repeated in HSE06 in a cell about twice as large, at one k-point. In gaps over 2 eV the levels moved by 0.3% of the gap on average, the relaxation energies by 1.5% of their mean and the barriers by 5% of theirs. In narrower gaps those were 1.3%, 7% and 27%, the last mostly in a few cases. Cross-sections typically moved under twofold, but at worst by over 10⁵ (in Ge). By the later, fuller set of those repeats, about one in nine distances between the minima, and one in seven Huang–Rhys factors, moved by 10% or more. Searching 26 crossings in all coordinates changed their barriers by about 20% of their mean, and lowered 5 by over 0.1 eV. In a small cell, VASP's HSE06 repeated 172 sums of the two relaxation energies to 0.3% of their mean in the wider gaps, and to 0.5% in the narrower. In one more it ended in another electronic state, and was 55% higher. A barrier that rests on an extended curve is rough. Searching 61 defects again, with three times the random moves, found a lower state at 7 of their 183 stable charges (4%).", "definitions": "Q is the mass-weighted distance along the straight line from the higher charge's minimum (x = 0) to the lower's (x = 1). A charge's relaxation energy is its energy at the other's structure above its own minimum. Its phonon energy is from the cell's curvature along Q about that minimum, and its Huang–Rhys factor counts the phonons in its relaxation. A barrier on the curves is the least classical energy at which the two states meet, with the carrier at its band's edge. Tunnelling or a crossing off the line can make a real activation energy far lower, and a repulsive centre's field adds to it. Marcus's is (released − λ)²/4λ, for the mean relaxation energy λ, where the two are within twofold. A capture is inverted if it releases more than the final charge's relaxation energy. Light's energies are vertical ones, between the level and that band's edge. They're given where they lie in the gap and both charges keep the carrier on the defect, and don't show that it glows. A width is at half height, for a Gaussian. It takes one vibration along the line for all those in the cell, and so is narrower than they would give wherever soft and stiff ones both take part. A cross-section is for direct capture by many phonons alone, into one final structure, and is the coefficient over √(3kT/m), with the density-of-states mass. It leaves out capture through excited or hydrogen-like states, other vibrations, Auger capture and light, so a real one can be far larger. The carrier is taken to be in its band, though many oxides trap holes by themselves. A host's atom between the sites, with an empty site beside it, has sometimes just swung aside by about 1 Å, with its bonds whole. A small v is a vacancy.", "notes_with_values_in_HSE06_unless_they_name_another_method": ["Some of these results are doubtful; see the notes after them."], "band_gap_eV": {"HSE06": 8.11, "DD-r²SCAN": 10.15, "HISS": 9.45, "r²SCAN": 7.15}, "level_above_valence_band_eV": {"HSE06": 4.07, "DD-r²SCAN": 5.14, "HISS": 4.59, "r²SCAN": 3.38}, "distance_between_the_minima_u½Å": {"HSE06": 3.61, "DD-r²SCAN": 3.8, "HISS": 3.75, "r²SCAN": 3.58}, "longest_move_of_an_atom_Å": {"HSE06": 0.48, "DD-r²SCAN": 0.5, "HISS": 0.5, "r²SCAN": 0.47}, "part_of_each_relaxation_energy_from_ions_beyond_the_cell_eV": 0.39, "states": [{"charge": -1, "net_spin_μB": 1, "structure_in_HSE06": "One O lies between the sites, with 3 Al at 1.85 to 2.40 Å, 3 O at 1.87 to 2.39 Å and 1 La at 2.44 Å. One La lies 0.46 Å from a 6-fold site of Al, with 10 O at 2.16 to 2.97 Å. Those two atoms are 2.44 Å apart. Of the host's other atoms, these have drawn apart: O–Al from 1.97 to 2.74 Å.", "relaxation_energy_eV": {"HSE06": 2.27, "DD-r²SCAN": 2.5, "HISS": 2.49, "r²SCAN": 2.07}, "phonon_energy_meV": {"HSE06": 37, "DD-r²SCAN": 38, "HISS": 38, "r²SCAN": 37}, "Huang_Rhys_factor": {"HSE06": 54.0, "DD-r²SCAN": 59.0, "HISS": 59.0, "r²SCAN": 49.0}}, {"charge": -2, "net_spin_μB": 0, "structure_in_HSE06": "One O lies between the sites, with 4 Al at 1.82 to 1.96 Å and 3 O at 2.12 to 2.23 Å. One La lies 0.46 Å from a 6-fold site of Al, with 10 O at 2.15 to 2.98 Å. Those two atoms are 4.08 Å apart.", "relaxation_energy_eV": {"HSE06": 2.7, "DD-r²SCAN": 2.89, "HISS": 2.89, "r²SCAN": 2.56}, "phonon_energy_meV": {"HSE06": 60, "DD-r²SCAN": 61, "HISS": 61, "r²SCAN": 59}, "Huang_Rhys_factor": {"HSE06": 42.0, "DD-r²SCAN": 44.0, "HISS": 45.0, "r²SCAN": 40.0}}], "electron_capture": {"reaction": "La_Al–O_i(-1) + e⁻ → La_Al–O_i(-2)", "centre": "repulsive", "energy_released_eV": {"HSE06": 4.04, "DD-r²SCAN": 5.01, "HISS": 4.85, "r²SCAN": 3.77}, "Marcus's_barrier_eV": {"HSE06": 0.24, "DD-r²SCAN": 0.5, "HISS": 0.43, "r²SCAN": 0.23}, "emitted_light_eV": {"HSE06": 1.34, "DD-r²SCAN": 2.12, "HISS": 1.96, "r²SCAN": 1.21}, "its_width_at_0_K_eV": {"HSE06": 0.72, "DD-r²SCAN": 0.72, "HISS": 0.73, "r²SCAN": 0.7}, "absorbed_light_that_frees_the_carrier_eV": {"HSE06": 6.32, "DD-r²SCAN": 7.52, "HISS": 7.34, "r²SCAN": 5.84}, "doubts_on_the_cross_section": "With the coupling at La_Al–O_i(-1) instead, HSE06 gives 2.5e-21 cm².", "direct_multiphonon_cross_section_at_300_K_cm²": {"HSE06": 2.5e-19, "DD-r²SCAN": 4.2e-23, "HISS": 4.1e-22, "r²SCAN": 5.5e-19}, "its_range_among_the_hybrids_in_decades": 3.8, "in_HSE06": {"coupling_eV_per_u½Å": 0.035, "coupling_taken_at": "La_Al–O_i(-2)", "Sommerfeld_factor_at_300_K": 0.011, "coefficient_at_300_K_cm³_per_s": 4.6e-12, "cross_section_cm²": {"150 K": 2.5e-20, "450 K": 1.2e-18}, "its_activation_energy_near_300_K_eV": 0.09}}, "hole_capture": {"reaction": "La_Al–O_i(-2) + h⁺ → La_Al–O_i(-1)", "centre": "attractive", "energy_released_eV": {"HSE06": 4.07, "DD-r²SCAN": 5.14, "HISS": 4.59, "r²SCAN": 3.38}, "barrier_rests_on_an_extended_curve_in": "HSE06, DD-r²SCAN and r²SCAN", "Marcus's_barrier_eV": {"HSE06": 0.25, "DD-r²SCAN": 0.55, "HISS": 0.34, "r²SCAN": 0.12}, "emitted_light_eV": {"HSE06": 1.8, "DD-r²SCAN": 2.63, "HISS": 2.1, "r²SCAN": 1.31}, "its_width_at_0_K_eV": {"HSE06": 0.7, "DD-r²SCAN": 0.73, "HISS": 0.73, "r²SCAN": 0.66}, "absorbed_light_that_frees_the_carrier_eV": {"HSE06": 6.77, "DD-r²SCAN": 8.03, "HISS": 7.48, "r²SCAN": 5.94}, "doubts_on_the_cross_section": "With the coupling at La_Al–O_i(-2) instead, HSE06 gives 1e-18 cm². An attractive centre often captures much faster through its hydrogen-like states.", "direct_multiphonon_cross_section_at_300_K_cm²": {"HSE06": 1.2e-17, "DD-r²SCAN": 4.6e-22, "HISS": 6.5e-19, "r²SCAN": 1.6e-15}, "its_range_among_the_hybrids_in_decades": 4.4, "in_HSE06": {"coupling_eV_per_u½Å": 0.055, "coupling_taken_at": "La_Al–O_i(-1)", "Sommerfeld_factor_at_300_K": 31.0, "coefficient_at_300_K_cm³_per_s": 9.2e-11, "cross_section_cm²": {"150 K": 1.3e-17, "450 K": 2e-17}, "its_activation_energy_near_300_K_eV": 0.02}}, "agreement_between_methods": {"the_level_lies": {"in the gap's upper half": "HSE06 and DD-r²SCAN", "in the gap's lower half": "HISS and r²SCAN"}, "the_lower_barrier_on_the_curves_is": {"the electron's": "HSE06, DD-r²SCAN, HISS and r²SCAN"}, "the_electron's_capture_is": {"inverted": "HSE06, DD-r²SCAN, HISS and r²SCAN"}, "the_hole's_capture_is": {"inverted": "HSE06, DD-r²SCAN, HISS and r²SCAN"}, "range_of_λ_among_the_hybrids_as_percent_of_its_mean": 8}, "atoms_in_HSE06": {"orbital_that_takes_the_carrier": "By Löwdin's projections at x = 0.4 and one k-point, which can make like atoms differ, it has 46% on O1 (mostly p), 37% on O2 (mostly p) and 6% on O3 (mostly p), and 1% on the half of the atoms that is furthest from the defect.", "bonds_and_near_distances_that_change_most_Å_from_-1_to_-2": ["O2–Al4 2.618 → 1.841", "O1–Al3 2.405 → 1.986", "O9–Al4 1.996 → 2.277", "Al3–O8 1.953 → 2.231", "Al4–O10 1.995 → 2.252", "O1–O2 1.87 → 2.12", "Al1–O7 2.123 → 2.283"], "columns": "atom | place at x = 0, in Å from the defect's middle | move to x = 1, in Å | moments at x = 0 and 1, in μB | Bader charges likewise", "nearest_atoms": ["O1 | -1.20 0.14 -0.15 | -0.19 -0.12 0.04 | 0.46 0.00 | -1.25 -1.68", "La1 | 1.20 -0.14 0.15 | -0.06 0.00 0.00 | 0.01 0.00 | 2.10 2.10", "Al1 | -1.28 1.22 1.35 | -0.08 -0.07 -0.01 | 0.01 0.00 | 2.60 2.59", "Al2 | -1.14 -1.53 -0.94 | 0.00 0.01 -0.04 | 0.00 0.00 | 2.58 2.58", "O2 | -2.48 -0.35 1.14 | -0.20 0.11 0.43 | 0.41 0.00 | -1.35 -1.71", "O3 | -0.20 -0.30 -1.98 | 0.01 0.01 0.00 | 0.05 0.00 | -1.65 -1.68", "O4 | 0.35 1.78 0.61 | -0.07 -0.02 0.00 | 0.00 0.00 | -1.63 -1.63", "O5 | 0.05 -1.92 0.56 | 0.01 -0.02 0.00 | 0.00 0.00 | -1.64 -1.63", "O6 | 3.33 -0.25 0.56 | -0.04 0.00 0.00 | 0.00 0.00 | -1.65 -1.65", "Al3 | -3.59 -0.16 -0.27 | 0.22 -0.01 0.15 | 0.01 0.00 | 2.59 2.59", "O7 | -0.44 2.54 2.78 | 0.04 0.04 0.05 | 0.00 0.00 | -1.72 -1.72", "O8 | -5.00 -0.15 -1.62 | 0.01 0.01 -0.03 | 0.00 0.00 | -1.72 -1.72", "Al4 | -3.52 -0.15 3.53 | 0.12 -0.02 -0.27 | 0.01 0.00 | 2.59 2.59", "O9 | -4.27 1.12 4.88 | -0.01 0.02 0.02 | 0.00 0.00 | -1.73 -1.72", "O10 | -4.27 -1.40 4.89 | -0.01 -0.03 0.01 | 0.00 0.00 | -1.73 -1.72"]}, "curves_in_HSE06": {"columns": "x | Q in u½Å | the cell's energy in eV above its own minimum, of La_Al–O_i(-1) | of La_Al–O_i(-2). Brackets mark a point that the curve leaves out, as one charge's electrons are changing their state there or before it, and a dash one that wasn't obtained.", "points": ["-0.98 | -3.53 | 2.620 | 7.246", "-0.74 | -2.67 | 1.419 | 5.663", "-0.50 | -1.82 | 0.621 | 4.378", "-0.26 | -0.96 | 0.162 | 3.305", "0.00 | 0.00 | 0.000 | 2.306", "0.20 | 0.72 | 0.083 | 1.651", "0.40 | 1.44 | 0.314 | 1.066", "0.60 | 2.17 | 0.679 | 0.557", "0.80 | 2.89 | 1.184 | 0.168", "1.00 | 3.61 | 1.879 | 0.000", "1.19 | 4.31 | 2.855 | 0.243", "1.29 | 4.67 | (3.503) | 0.640", "1.41 | 5.08 | – | 1.457", "1.51 | 5.46 | – | 2.670"]}, "host_crystal": {"primitive_cell_Å": ["-4.7596 0.0000 0.0000", "2.3798 -4.1219 0.0000", "-2.3798 1.3740 4.3321"], "supercell_matrix": [[-2, -3, -1], [0, 2, -1], [3, 0, -1]], "nearest_image_Å": 12.7, "means_over_directions_in_r²SCAN": {"optical_permittivity": 3.1, "static_permittivity": 10.1, "mean_longitudinal_optical_phonon_meV": 108}, "masses_of_one_band_and_valley_in_HSE06": {"electron": {"density_of_states": 0.38, "harmonic_mean": 0.38}, "hole": {"density_of_states": 2.1, "harmonic_mean": 0.9}}}, "notes_on_the_results": {"notes_with_values_in_HSE06_unless_they_name_another_method": ["La_Al–O_i(-1) is never the lowest charge (a negative U), by at least 0.52 eV: 0 and -2 are equal at 4.27 eV from the valence band's edge.", "This La_Al–O_i(-2) lies 0.32 eV above the lowest that was found at that charge, and so is metastable. The level between the two charges' lowest states is at 3.75 eV from the valence band's edge.", "In La_Al–O_i(-2) the parts have moved apart."]}, "run_times": ["HSE06 relaxation and search for lower electronic states in our DFT code, 4 runs (191 atoms): 18 to 39 s each on one H100.", "HSE06 in our DFT code: both charges' relaxations, the points of both curves, and the searches for lower electronic states (191 atoms): 148 s on one H100.", "HSE06 relaxation of the perfect supercell, and band edges in the primitive cell, in our DFT code (190 atoms): 22 s on one H200.", "HSE06 electron–phonon couplings with the band edges in our DFT code (191 atoms): 102 s on one H100.", "DD-r²SCAN in our DFT code: both charges' relaxations, the points of both curves, and the searches for lower electronic states (191 atoms): 252 s on one H100.", "DD-r²SCAN relaxation of the perfect supercell, and band edges in the primitive cell, in our DFT code (190 atoms): 14 s on one H200.", "HISS in our DFT code: both charges' relaxations, the points of both curves, and the searches for lower electronic states (191 atoms): 311 s on one H100.", "HISS relaxation of the perfect supercell, and band edges in the primitive cell, in our DFT code (190 atoms): 28 s on one H200.", "r²SCAN in our DFT code: both charges' relaxations, the points of both curves, and the searches for lower electronic states (191 atoms): 533 s on 32 vCPUs (Intel Xeon 6975P-C).", "r²SCAN relaxation of the perfect supercell, and band edges in the primitive cell, in our DFT code (190 atoms): 12 s on 32 vCPUs (AMD EPYC)."]}